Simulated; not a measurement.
{"formula": "AgBi3", "space_group": "Imm2", "property": "electric field gradients and quadrupole couplings", "method": {"name": "r²SCAN+rVV10", "program": "dft", "known_error": "In our tests on 74 crystals, 83 quadrupole couplings of various elements lay typically 10% from the measured ones, and within 25% four times in five, though small ones can be far off."}, "notes": ["The gradients are for atoms at rest. Vzz is the tensor's principal value of largest size. A coupling is the size of eQVzz/h, for the isotope's tabulated quadrupole moment Q (Stone, IAEA, INDC(NDS)-0833, 2021, and for Bi arXiv:2503.19488). A site's number counts its element's sites in the structure's order. The gradients are calculated with harder PAW data than usual, which can change the gradients at elements other than Bi by about a tenth.", "Spin–orbit coupling is left out, which can move the gradients at and beside Bi. In our tests it moved some heavy elements' by next to nothing, and Bi's in Bi₂Se₃ by over half."], "caution": "Some of these results are doubtful; see the notes after them.", "values": {"sites": {"Ag": {"Vzz_1e21_V_per_m2": -2.26, "asymmetry": 0.1}, "Bi1": {"Vzz_1e21_V_per_m2": -23.3, "asymmetry": 0.61, "Vzz_axis": "along b", "isotope": "209Bi", "quadrupole_coupling_size_MHz": 237, "highest_NQR_line_MHz": 38.4}, "Bi2": {"Vzz_1e21_V_per_m2": -12.0, "asymmetry": 0.0, "Vzz_axis": "at 34° to its shortest bond (to Ag)", "isotope": "209Bi", "quadrupole_coupling_size_MHz": 123, "highest_NQR_line_MHz": 20.5}}}, "structure": {"cell": {"a": 3.358, "b": 12.575, "c": 5.449}, "sites": [["Ag", "2a", 0, 0, 0], ["Bi", "2b", 0, 0.5, 0.0337], ["Bi", "4d", 0, 0.3113, 0.6383]], "relaxed_in": "r²SCAN+rVV10", "starting_structure": "a calculated one from the Alexandria database"}, "ground_state": {"method": "r²SCAN+rVV10", "program": "dft", "energy_above_hull_meV_per_atom": 164, "magnetic_order": "none"}, "notes_on_the_results": {"notes": ["By Löwdin's projections, Bi1's p orbital along the axis of Vzz holds 1.10 electrons, and the two across it 1.07 each on average; Bi2's p orbital along the axis of Vzz holds 1.13 electrons, and the two across it 1.02 each on average. These counts move charge from anions to cations, so they compare only between sites with like neighbours, and to about 0.03 electron. In our tests an imbalance of under 0.2 electron followed the gradient poorly.", "At Ag, a coarser mesh of k-points may change the gradient by up to a quarter, or by 0.04 × 10²¹ V/m² where it is small.", "The remaining notes are on the crystal's structure and ground state.", "Spin–orbit coupling takes the ground state's density of states at the Fermi level from 0.43 to 0.52 per eV per atom."]}, "run_times": {"this_property": ["r²SCAN+rVV10 single point with electric field gradients, 2 runs (4 atoms, 800 eV cutoff): 47 s (3,645 k-points) and 91 s (10,240 k-points) on 16 vCPUs (AMD EPYC).", "r²SCAN+rVV10 single point (4 atoms, 1,920 k-points): 14 s on 16 vCPUs (AMD EPYC).", "Together these used 41 vCPU-minutes."]}}